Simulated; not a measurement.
{"pair": "Cs–La", "atomic_numbers": [55, 57], "series": ["Short-range repulsion between Cs and another atom", "Short-range repulsion between La and another atom"], "about": "The energy of two neutral atoms as they're pushed together, over that of the separate atoms in the same method. It sets how an ion scatters and slows in plasma etching, sputtering and implantation. Each value is that of the lowest electronic state found with the nuclei at rest. A real collision can be too fast to stay in that state, and can eject electrons, and in a solid the neighbours change the last few eV.", "method": "All-electron calculations in PySCF, spin-unrestricted, with scalar relativity (spin-free X2C), Gaussian nuclei, density fitting and no spin–orbit coupling. The basis is Dyall's uncontracted all-electron triple-zeta one, to which we added even-tempered diffuse functions, and d and f functions in its gaps. It has no counterpoise correction. Of the functionals, r²SCAN is the main one, and only ωB97M-V has a term for dispersion.", "search": "At each distance r²SCAN searched the spins and the numbers of filled σ, π, δ and φ orbitals, in the like double-zeta basis, with real orbitals and the symmetry C2v. It moved one electron at a time, tried the neighbouring distances' configurations and orbitals, and tried opposite spins on the two atoms. The other methods ranked up to twelve of its configurations within 2 eV of its lowest, in that basis. Its own lowest few and each of theirs were then run in the triple-zeta basis, where each method gives its lowest. They all start from r²SCAN's orbitals, so they can miss a state that it puts higher or lacks, as where Hartree–Fock would part the two spins further, or slide into another of the same symmetry. No solution's stability was tested, so one may be a saddle point, and too high. For each free atom, up to eight within 2 eV were run in every method. A d-block atom was also run from every high-spin filling of its s and d orbitals, and of their hybrids. Under about 100 eV, Hartree–Fock then made a like search of its own for the pair, and gives the lower of its two results. MP2 and CCSD(T) weren't run on that search's states.", "correlated_methods": "CCSD(T) is unrestricted MP2 in the triple-zeta basis, plus the difference between CCSD(T) and MP2 in the double-zeta one, without its highest empty orbitals. For the pair it's the lowest over the configurations that are lowest in r²SCAN, ωB97M-V or MP2. A run with an amplitude over 0.6 has broken down, and isn't counted, for the pair or for an atom. CCSD(T) also needs the same Hartree–Fock determinant in both bases. So under 100 eV it isn't given where a jump in the difference between their MP2 correlation energies suggests otherwise, as at about 0.2% of points. MP2 and CCSD(T) correlate the outer 20 of the 112 electrons, and are given only at distances where a gap still lies between those and the rest. In MP2 tests of four heavy pairs that freeze shallow shells, that raised the repulsion by up to 4% at 20 to 110 eV, and by up to 16% at a few eV.", "formulas": "ZBL, Kr–C and Molière aren't calculations of this pair. They're the general screened Coulomb formulas that simulators of sputtering and implantation use, with the last two on Firsov's screening length, as in SDTrimSP's manual (Mutzke et al., report IPP 2019-02).", "numerical_checks": "A sample of 89 pairs was searched again, about twice as widely. Atoms with open d shells are the hardest to search, and there is one such atom in 39 of those pairs, and two in 14. Of the sample's 1845 distances, the second search was over 0.05 eV lower at 5 (at worst by 0.08 eV, for Mg–La at 2.2 Å, or 4% of its energy of 2.11 eV), and the first at 4 (at worst by 0.12 eV, for Br–Zr at 2 Å, or 7.1% of its energy of -1.67 eV). At 24 test geometries of 12 pairs, a much finer grid, exact integrals on the same density, and dropping fewer nearly dependent functions each moved r²SCAN's repulsion by at most 0.004 eV, and at most 0.7%.", "lab_check": "This sort of pair hasn't been checked against measurements, which we have only for pairs of noble gases. Pairs of noble gases missed our check against 26 curves of 14 pairs, which were fitted to the scattering of fast beams between 1954 and 1974, and mostly come from one review (Leonas, Sov. Phys. Usp. 15, 266 (1973)). At the middles of those curves, from 0.4 to 78 eV, r²SCAN's closest approach is off by a mean 5.4% (the mark was 5%, the signed mean is +3.7% and the worst 13%), CCSD(T)'s by 5.4% and the ZBL formula's by 9.7%. In its changes between pairs, of a mean 0.61 Å, r²SCAN is off by 21% (the mark was a third), with the right sign in 219 of the 222 over 0.1 Å.", "doubts": ["CCSD(T) puts the free La atom's configuration that is lowest in r²SCAN 0.4 eV over another. So the two methods' curves end in unlike atoms, and r²SCAN's last few eV are less sure, as are the formulas' errors against them.", "Some of these results are doubtful; see the notes after them."], "free_atoms_in_r²SCAN": {"Cs": {"spin": 1, "highest_filled_level_eV": -2.32}, "La": {"spin": 3, "highest_filled_level_eV": -2.94, "spin_in_other_methods": {"LDA": 1, "PBE0": 1, "ωB97M-V": 1, "MP2": 1, "CCSD(T)": 1}}}, "energies_eV": [{"distance_Å": 0.35, "r²SCAN": 10880.1, "LDA": 10849.1, "PBE0": 10875.8, "ωB97M-V": 10882.1, "Hartree–Fock": 10912.0, "ZBL": 11491.5, "Kr–C": 10383.9, "Molière": 11880.5}, {"distance_Å": 0.4, "r²SCAN": 7497.6, "LDA": 7470.5, "PBE0": 7493.6, "ωB97M-V": 7499.6, "Hartree–Fock": 7525.1, "ZBL": 7895.8, "Kr–C": 7069.0, "Molière": 8460.9}, {"distance_Å": 0.45, "r²SCAN": 5350.7, "LDA": 5328.5, "PBE0": 5348.7, "ωB97M-V": 5353.6, "Hartree–Fock": 5377.4, "ZBL": 5579.5, "Kr–C": 4943.4, "Molière": 6152.0}, {"distance_Å": 0.5, "r²SCAN": 3820.7, "LDA": 3801.4, "PBE0": 3819.9, "ωB97M-V": 3824.5, "Hartree–Fock": 3850.8, "ZBL": 4033.1, "Kr–C": 3534.7, "Molière": 4542.0}, {"distance_Å": 0.6, "r²SCAN": 2089.1, "LDA": 2074.0, "PBE0": 2090.2, "ωB97M-V": 2093.8, "Hartree–Fock": 2121.5, "ZBL": 2221.2, "Kr–C": 1905.2, "Molière": 2557.4}, {"distance_Å": 0.7, "r²SCAN": 1272.1, "LDA": 1259.3, "PBE0": 1273.8, "ωB97M-V": 1277.0, "Hartree–Fock": 1304.2, "ZBL": 1289.6, "Kr–C": 1083.0, "Molière": 1484.4}, {"distance_Å": 0.8, "r²SCAN": 802.4, "LDA": 792.2, "PBE0": 803.3, "ωB97M-V": 805.8, "Hartree–Fock": 826.5, "ZBL": 778.8, "Kr–C": 639.4, "Molière": 880.1}, {"distance_Å": 0.9, "r²SCAN": 517.4, "LDA": 509.1, "PBE0": 518.2, "ωB97M-V": 519.9, "Hartree–Fock": 538.1, "MP2": 528.9, "CCSD(T)": 530.7, "ZBL": 485.3, "Kr–C": 388.1, "Molière": 530.2}, {"distance_Å": 1.0, "r²SCAN": 345.4, "LDA": 338.7, "PBE0": 346.4, "ωB97M-V": 347.7, "Hartree–Fock": 363.5, "MP2": 354.9, "CCSD(T)": 356.6, "ZBL": 310.5, "Kr–C": 240.3, "Molière": 323.4}, {"distance_Å": 1.1, "r²SCAN": 239.9, "LDA": 234.4, "PBE0": 241.0, "ωB97M-V": 242.0, "Hartree–Fock": 255.7, "MP2": 248.4, "CCSD(T)": 249.8, "ZBL": 203.3, "Kr–C": 151.0, "Molière": 199.3}, {"distance_Å": 1.2, "r²SCAN": 171.0, "LDA": 166.1, "PBE0": 172.0, "ωB97M-V": 172.9, "Hartree–Fock": 184.7, "MP2": 178.2, "CCSD(T)": 179.7, "ZBL": 135.9, "Kr–C": 96.04, "Molière": 123.8}, {"distance_Å": 1.3, "r²SCAN": 123.6, "LDA": 119.3, "PBE0": 124.4, "ωB97M-V": 125.2, "Hartree–Fock": 135.3, "MP2": 129.3, "CCSD(T)": 130.5, "ZBL": 92.57, "Kr–C": 61.61, "Molière": 77.48}, {"distance_Å": 1.4, "r²SCAN": 89.71, "LDA": 86.34, "PBE0": 90.51, "ωB97M-V": 91.32, "Hartree–Fock": 99.16, "MP2": 94.69, "CCSD(T)": 95.62, "ZBL": 64.14, "Kr–C": 39.82, "Molière": 48.76}, {"distance_Å": 1.5, "r²SCAN": 64.67, "LDA": 61.99, "PBE0": 65.28, "ωB97M-V": 66.33, "Hartree–Fock": 72.66, "MP2": 68.63, "CCSD(T)": 69.39, "ZBL": 45.13, "Kr–C": 25.88, "Molière": 30.85}, {"distance_Å": 1.6, "r²SCAN": 46.3, "LDA": 43.48, "PBE0": 46.49, "ωB97M-V": 47.15, "Hartree–Fock": 53.35, "MP2": 48.77, "CCSD(T)": 49.51, "ZBL": 32.21, "Kr–C": 16.91, "Molière": 19.6}, {"distance_Å": 1.8, "r²SCAN": 23.59, "LDA": 21.58, "PBE0": 23.73, "ωB97M-V": 24.22, "Hartree–Fock": 28.87, "MP2": 25.25, "CCSD(T)": 25.81, "ZBL": 17.0, "Kr–C": 7.304, "Molière": 8.006}, {"distance_Å": 2.0, "r²SCAN": 11.94, "LDA": 10.31, "PBE0": 11.91, "ωB97M-V": 12.27, "Hartree–Fock": 15.91, "MP2": 12.95, "CCSD(T)": 13.42, "ZBL": 9.324, "Kr–C": 3.196, "Molière": 3.31}, {"distance_Å": 2.2, "r²SCAN": 5.732, "LDA": 4.453, "PBE0": 5.645, "ωB97M-V": 5.894, "Hartree–Fock": 8.759, "MP2": 6.368, "CCSD(T)": 6.748, "ZBL": 5.267, "Kr–C": 1.413, "Molière": 1.383}, {"distance_Å": 2.4, "r²SCAN": 2.519, "LDA": 1.532, "PBE0": 2.443, "ωB97M-V": 2.587, "Hartree–Fock": 4.891, "MP2": 2.925, "CCSD(T)": 3.206, "ZBL": 3.041, "Kr–C": 0.63, "Molière": 0.582}, {"distance_Å": 2.6, "r²SCAN": 0.911, "LDA": 0.148, "PBE0": 0.865, "ωB97M-V": 0.929, "Hartree–Fock": 2.79, "MP2": 1.281, "CCSD(T)": 1.355, "ZBL": 1.785, "Kr–C": 0.283, "Molière": 0.247}, {"distance_Å": 2.8, "r²SCAN": 0.115, "LDA": -0.457, "PBE0": 0.121, "ωB97M-V": 0.135, "Hartree–Fock": 1.647, "MP2": 0.634, "CCSD(T)": 0.467, "ZBL": 1.06, "Kr–C": 0.128, "Molière": 0.105}, {"distance_Å": 3.0, "r²SCAN": -0.259, "LDA": -0.707, "PBE0": -0.236, "ωB97M-V": -0.236, "Hartree–Fock": 0.999, "MP2": 0.274, "CCSD(T)": 0.021, "ZBL": 0.636, "Kr–C": 0.058, "Molière": 0.045}, {"distance_Å": 3.25, "r²SCAN": -0.495, "LDA": -0.836, "PBE0": -0.466, "ωB97M-V": -0.448, "Hartree–Fock": 0.527, "MP2": 0.035, "CCSD(T)": -0.259, "ZBL": 0.339, "Kr–C": 0.022, "Molière": 0.016}], "closest_approach": {"about": "The turning point of a head-on collision with that energy in the centre-of-mass frame, by interpolating each method's energies.", "values": [{"energy_eV": 1, "distance_Å": {"r²SCAN": 2.584, "LDA": 2.46, "PBE0": 2.575, "ωB97M-V": 2.587, "Hartree–Fock": 2.999, "MP2": 2.669, "CCSD(T)": 2.664, "ZBL": 2.823, "Kr–C": 2.285, "Molière": 2.275}, "formulas'_errors_in_%_of_r²SCAN's_distance": {"ZBL": 9.2, "Kr–C": -11.6, "Molière": -12.0}, "of_the_methods_but_Hartree–Fock": {"spread_in_%_of_r²SCAN's_distance": 8.1, "against_ZBL": "all stop the atoms closer together"}}, {"energy_eV": 3, "distance_Å": {"r²SCAN": 2.36, "LDA": 2.282, "PBE0": 2.353, "ωB97M-V": 2.366, "Hartree–Fock": 2.573, "MP2": 2.394, "CCSD(T)": 2.417, "ZBL": 2.405, "Kr–C": 2.015, "Molière": 2.022}, "formulas'_errors_in_%_of_r²SCAN's_distance": {"ZBL": 1.9, "Kr–C": -14.6, "Molière": -14.3}, "of_the_methods_but_Hartree–Fock": {"spread_in_%_of_r²SCAN's_distance": 5.7, "against_ZBL": "they disagree on the sign"}}, {"energy_eV": 10, "distance_Å": {"r²SCAN": 2.05, "LDA": 2.008, "PBE0": 2.049, "ωB97M-V": 2.058, "Hartree–Fock": 2.155, "MP2": 2.075, "CCSD(T)": 2.087, "ZBL": 1.976, "Kr–C": 1.725, "Molière": 1.75}, "formulas'_errors_in_%_of_r²SCAN's_distance": {"ZBL": -3.6, "Kr–C": -15.9, "Molière": -14.6}, "of_the_methods_but_Hartree–Fock": {"spread_in_%_of_r²SCAN's_distance": 3.9, "against_ZBL": "all stop the atoms farther apart"}}, {"energy_eV": 30, "distance_Å": {"r²SCAN": 1.729, "LDA": 1.706, "PBE0": 1.73, "ωB97M-V": 1.736, "Hartree–Fock": 1.787, "MP2": 1.748, "CCSD(T)": 1.754, "ZBL": 1.622, "Kr–C": 1.466, "Molière": 1.506}, "formulas'_errors_in_%_of_r²SCAN's_distance": {"ZBL": -6.2, "Kr–C": -15.2, "Molière": -12.9}, "of_the_methods_but_Hartree–Fock": {"spread_in_%_of_r²SCAN's_distance": 2.7, "against_ZBL": "all stop the atoms farther apart"}}, {"energy_eV": 100, "distance_Å": {"r²SCAN": 1.366, "LDA": 1.355, "PBE0": 1.369, "ωB97M-V": 1.371, "Hartree–Fock": 1.397, "MP2": 1.383, "CCSD(T)": 1.386, "ZBL": 1.28, "Kr–C": 1.191, "Molière": 1.245}, "formulas'_errors_in_%_of_r²SCAN's_distance": {"ZBL": -6.3, "Kr–C": -12.8, "Molière": -8.8}, "of_the_methods_but_Hartree–Fock": {"spread_in_%_of_r²SCAN's_distance": 2.3, "against_ZBL": "all stop the atoms farther apart"}}, {"energy_eV": 300, "distance_Å": {"r²SCAN": 1.038, "LDA": 1.032, "PBE0": 1.039, "ωB97M-V": 1.04, "Hartree–Fock": 1.053, "MP2": 1.046, "CCSD(T)": 1.047, "ZBL": 1.008, "Kr–C": 0.953, "Molière": 1.015}, "formulas'_errors_in_%_of_r²SCAN's_distance": {"ZBL": -2.9, "Kr–C": -8.1, "Molière": -2.1}, "of_the_methods_but_Hartree–Fock": {"spread_in_%_of_r²SCAN's_distance": 1.5, "against_ZBL": "all stop the atoms farther apart"}}, {"energy_eV": 1000, "distance_Å": {"r²SCAN": 0.751, "LDA": 0.749, "PBE0": 0.752, "ωB97M-V": 0.752, "Hartree–Fock": 0.757, "ZBL": 0.75, "Kr–C": 0.715, "Molière": 0.775}, "formulas'_errors_in_%_of_r²SCAN's_distance": {"ZBL": -0.3, "Kr–C": -4.9, "Molière": 3.2}, "of_the_methods_but_Hartree–Fock": {"spread_in_%_of_r²SCAN's_distance": 0.4, "against_ZBL": "they disagree on the sign"}}, {"energy_eV": 3000, "distance_Å": {"r²SCAN": 0.538, "LDA": 0.537, "PBE0": 0.538, "ωB97M-V": 0.538, "Hartree–Fock": 0.54, "ZBL": 0.548, "Kr–C": 0.526, "Molière": 0.572}, "formulas'_errors_in_%_of_r²SCAN's_distance": {"ZBL": 1.9, "Kr–C": -2.3, "Molière": 6.2}, "of_the_methods_but_Hartree–Fock": {"spread_in_%_of_r²SCAN's_distance": 0.2, "against_ZBL": "all stop the atoms closer together"}}]}, "momentum_transfer_cross_section": {"about": "The classical scattering integral of 1 − cos θ over the impact area, at that energy in the centre-of-mass frame, by our own quadrature. A calculated curve counts only where it's positive, so the pair's attraction is left out. The nuclear stopping is the energy that the moving atom loses to one at rest, integrated over the impact area, and so is that area times half its loss in a head-on collision. It's for the elements' mean masses, and leaves out electronic stopping.", "values": [{"energy_eV": 100, "area_Å²": {"r²SCAN": 6.85, "LDA": 6.74, "PBE0": 6.87, "ωB97M-V": 6.91, "MP2": 7.0, "CCSD(T)": 7.03, "ZBL": 5.91, "Kr–C": 5.05, "Molière": 5.45}, "formulas'_errors_in_%_of_r²SCAN's_area": {"ZBL": -13.7, "Kr–C": -26.4, "Molière": -20.5}, "nuclear_stopping": {"Cs on La": {"energy_in_the_laboratory_eV": 196, "eV_Å²": {"r²SCAN": 670.0, "ZBL": 578.0}}, "La on Cs": {"energy_in_the_laboratory_eV": 205, "eV_Å²": {"r²SCAN": 700.0, "ZBL": 604.0}}}}, {"energy_eV": 300, "area_Å²": {"r²SCAN": 4.12, "LDA": 4.07, "PBE0": 4.13, "ωB97M-V": 4.14, "MP2": 4.2, "CCSD(T)": 4.22, "ZBL": 3.74, "Kr–C": 3.32, "Molière": 3.71}, "formulas'_errors_in_%_of_r²SCAN's_area": {"ZBL": -9.3, "Kr–C": -19.5, "Molière": -10.0}, "nuclear_stopping": {"Cs on La": {"energy_in_the_laboratory_eV": 587, "eV_Å²": {"r²SCAN": 1210.0, "ZBL": 1100.0}}, "La on Cs": {"energy_in_the_laboratory_eV": 614, "eV_Å²": {"r²SCAN": 1260.0, "ZBL": 1150.0}}}}, {"energy_eV": 1000, "area_Å²": {"r²SCAN": 2.18, "LDA": 2.17, "PBE0": 2.19, "ωB97M-V": 2.19, "ZBL": 2.13, "Kr–C": 1.93, "Molière": 2.25}, "formulas'_errors_in_%_of_r²SCAN's_area": {"ZBL": -2.6, "Kr–C": -11.6, "Molière": 2.8}, "nuclear_stopping": {"Cs on La": {"energy_in_the_laboratory_eV": 1957, "eV_Å²": {"r²SCAN": 2140.0, "ZBL": 2080.0}}, "La on Cs": {"energy_in_the_laboratory_eV": 2045, "eV_Å²": {"r²SCAN": 2230.0, "ZBL": 2170.0}}}}, {"energy_eV": 3000, "area_Å²": {"r²SCAN": 1.15, "LDA": 1.14, "PBE0": 1.15, "ωB97M-V": 1.15, "ZBL": 1.18, "Kr–C": 1.08, "Molière": 1.28}, "formulas'_errors_in_%_of_r²SCAN's_area": {"ZBL": 2.7, "Kr–C": -5.9, "Molière": 11.7}, "nuclear_stopping": {"Cs on La": {"energy_in_the_laboratory_eV": 5870, "eV_Å²": {"r²SCAN": 3370.0, "ZBL": 3470.0}}, "La on Cs": {"energy_in_the_laboratory_eV": 6135, "eV_Å²": {"r²SCAN": 3530.0, "ZBL": 3620.0}}}}]}, "electronic_states": {"about": "In r²SCAN. The screening is the energy as a share of the bare nuclei's repulsion. The spin is the excess of electrons with one spin over those with the other, or 2S. Where S² is well over S(S + 1), the determinant mixes several spin states, and its spin needn't be the true ground state's. Other methods' spins are given where their lowest configuration's differs. A dipole is positive if the second atom's end is. The next configuration's energy is over the lowest's, and is given only where one that was run lies within 1 eV. It has to differ in its numbers of σ, π, δ or φ electrons, or of doubly filled orbitals.", "values": [{"distance_Å": 0.35, "screening": 0.0844, "electrons": "38 σ, 48 π, 22 δ, 4 φ", "spin": 0, "S²": 1.01, "highest_filled_level_eV": -2.95, "dipole_D": -1.04, "spin_in_other_methods": {"LDA": 2, "PBE0": 2, "ωB97M-V": 2, "Hartree–Fock": 2}, "next_configuration_eV": 0.15, "starts_tried": 17}, {"distance_Å": 0.4, "screening": 0.0664, "electrons": "40 σ, 48 π, 20 δ, 4 φ", "spin": 0, "S²": 0.83, "highest_filled_level_eV": -2.77, "dipole_D": -0.57, "next_configuration_eV": 0.04, "starts_tried": 16}, {"distance_Å": 0.45, "screening": 0.0533, "electrons": "40 σ, 48 π, 20 δ, 4 φ", "spin": 2, "S²": 2.0, "highest_filled_level_eV": -2.4, "dipole_D": -0.81, "spin_in_other_methods": {"LDA": 0, "PBE0": 0, "ωB97M-V": 0}, "next_configuration_eV": 0.72, "starts_tried": 14}, {"distance_Å": 0.5, "screening": 0.0423, "electrons": "40 σ, 48 π, 20 δ, 4 φ", "spin": 0, "S²": 0.0, "highest_filled_level_eV": -8.74, "dipole_D": 0.82, "starts_tried": 9}, {"distance_Å": 0.6, "screening": 0.0278, "electrons": "40 σ, 48 π, 20 δ, 4 φ", "spin": 0, "S²": 0.0, "highest_filled_level_eV": -6.62, "dipole_D": 0.24, "starts_tried": 10}, {"distance_Å": 0.7, "screening": 0.0197, "electrons": "42 σ, 48 π, 20 δ, 2 φ", "spin": 0, "S²": 1.0, "highest_filled_level_eV": -4.64, "dipole_D": -0.36, "spin_in_other_methods": {"LDA": 2, "PBE0": 2, "ωB97M-V": 2, "Hartree–Fock": 2}, "next_configuration_eV": 0.62, "starts_tried": 22}, {"distance_Å": 0.8, "screening": 0.0142, "electrons": "43 σ, 49 π, 20 δ", "spin": 4, "S²": 6.04, "highest_filled_level_eV": -4.17, "dipole_D": -0.13, "spin_in_other_methods": {"LDA": 2, "Hartree–Fock": 6}, "next_configuration_eV": 0.3, "starts_tried": 28}, {"distance_Å": 0.9, "screening": 0.0103, "electrons": "43 σ, 49 π, 20 δ", "spin": 2, "S²": 2.01, "highest_filled_level_eV": -3.41, "dipole_D": 0.47, "spin_in_other_methods": {"Hartree–Fock": 0, "MP2": 0, "CCSD(T)": 0}, "next_configuration_eV": 0.48, "starts_tried": 25}, {"distance_Å": 1.0, "screening": 0.00765, "electrons": "43 σ, 49 π, 20 δ", "spin": 2, "S²": 2.01, "highest_filled_level_eV": -2.72, "dipole_D": 0.86, "spin_in_other_methods": {"Hartree–Fock": 0, "MP2": 0, "CCSD(T)": 0}, "next_configuration_eV": 0.28, "starts_tried": 19}, {"distance_Å": 1.1, "screening": 0.00585, "electrons": "43 σ, 49 π, 20 δ", "spin": 2, "S²": 2.01, "highest_filled_level_eV": -2.51, "dipole_D": 0.77, "next_configuration_eV": 0.12, "starts_tried": 17}, {"distance_Å": 1.2, "screening": 0.00455, "electrons": "42 σ, 50 π, 20 δ", "spin": 2, "S²": 2.0, "highest_filled_level_eV": -1.86, "dipole_D": 0.98, "next_configuration_eV": 0.18, "starts_tried": 16}, {"distance_Å": 1.3, "screening": 0.00356, "electrons": "43 σ, 50 π, 19 δ", "spin": 4, "S²": 6.01, "highest_filled_level_eV": -3.08, "dipole_D": 0.13, "spin_in_other_methods": {"LDA": 2, "PBE0": 2, "ωB97M-V": 2, "MP2": 2, "CCSD(T)": 2}, "next_configuration_eV": 0.03, "starts_tried": 23}, {"distance_Å": 1.4, "screening": 0.00278, "electrons": "43 σ, 50 π, 19 δ", "spin": 4, "S²": 6.02, "highest_filled_level_eV": -2.97, "dipole_D": 0.63, "spin_in_other_methods": {"LDA": 0, "PBE0": 6, "Hartree–Fock": 6, "MP2": 0}, "next_configuration_eV": 0.03, "starts_tried": 22}, {"distance_Å": 1.5, "screening": 0.00215, "electrons": "44 σ, 50 π, 18 δ", "spin": 6, "S²": 12.01, "highest_filled_level_eV": -3.35, "dipole_D": 0.36, "spin_in_other_methods": {"LDA": 2, "MP2": 2, "CCSD(T)": 2}, "next_configuration_eV": 0.46, "starts_tried": 23}, {"distance_Å": 1.6, "screening": 0.00164, "electrons": "46 σ, 48 π, 18 δ", "spin": 0, "S²": 1.01, "highest_filled_level_eV": -3.5, "dipole_D": 0.18, "spin_in_other_methods": {"LDA": 2, "PBE0": 2, "ωB97M-V": 2, "Hartree–Fock": 4, "MP2": 2, "CCSD(T)": 2}, "next_configuration_eV": 0.17, "starts_tried": 23}, {"distance_Å": 1.8, "screening": 0.000941, "electrons": "46 σ, 48 π, 18 δ", "spin": 0, "S²": 1.01, "highest_filled_level_eV": -2.65, "dipole_D": 0.58, "spin_in_other_methods": {"LDA": 2, "PBE0": 2, "ωB97M-V": 2, "Hartree–Fock": 2, "MP2": 2, "CCSD(T)": 2}, "next_configuration_eV": 0.03, "starts_tried": 24}, {"distance_Å": 2.0, "screening": 0.000529, "electrons": "46 σ, 49 π, 17 δ", "spin": 2, "S²": 2.3, "highest_filled_level_eV": -2.68, "dipole_D": 0.01, "next_configuration_eV": 0.03, "starts_tried": 24}, {"distance_Å": 2.2, "screening": 0.000279, "electrons": "46 σ, 50 π, 16 δ", "spin": 2, "S²": 2.48, "highest_filled_level_eV": -2.68, "dipole_D": -0.94, "next_configuration_eV": 0.12, "starts_tried": 28}, {"distance_Å": 2.4, "screening": 0.000134, "electrons": "46 σ, 50 π, 16 δ", "spin": 2, "S²": 2.47, "highest_filled_level_eV": -2.72, "dipole_D": -2.0, "next_configuration_eV": 0.06, "starts_tried": 25}, {"distance_Å": 2.6, "screening": 5.25e-05, "electrons": "46 σ, 50 π, 16 δ", "spin": 2, "S²": 2.47, "highest_filled_level_eV": -2.73, "dipole_D": -3.19, "spin_in_other_methods": {"Hartree–Fock": 4}, "next_configuration_eV": 0.01, "starts_tried": 23}, {"distance_Å": 2.8, "screening": 7.12e-06, "electrons": "45 σ, 50 π, 17 δ", "spin": 4, "S²": 6.01, "highest_filled_level_eV": -2.0, "dipole_D": -3.6, "spin_in_other_methods": {"LDA": 2, "PBE0": 2, "ωB97M-V": 2, "MP2": 2, "CCSD(T)": 2}, "next_configuration_eV": 0.01, "starts_tried": 22}, {"distance_Å": 3.0, "screening": -1.72e-05, "electrons": "45 σ, 50 π, 17 δ", "spin": 4, "S²": 6.01, "highest_filled_level_eV": -1.93, "dipole_D": -4.34, "spin_in_other_methods": {"LDA": 2, "PBE0": 2, "ωB97M-V": 2, "Hartree–Fock": 2, "MP2": 2, "CCSD(T)": 2}, "next_configuration_eV": 0.01, "starts_tried": 22}, {"distance_Å": 3.25, "screening": -3.57e-05, "electrons": "46 σ, 50 π, 16 δ", "spin": 2, "S²": 2.3, "highest_filled_level_eV": -2.61, "dipole_D": -6.18, "next_configuration_eV": 0.06, "starts_tried": 20}]}, "convergence_with_the_basis": [{"distance_Å": 0.5, "r²SCAN_eV": {"double_zeta": 3893.1, "triple_zeta": 3820.7, "quadruple_zeta": 3787.0}, "triple_over_quadruple_in_%": 0.9}, {"distance_Å": 1.0, "r²SCAN_eV": {"double_zeta": 357.1, "triple_zeta": 345.4, "quadruple_zeta": 342.2}, "triple_over_quadruple_in_%": 1.0}, {"distance_Å": 1.8, "r²SCAN_eV": {"double_zeta": 23.92, "triple_zeta": 23.59, "quadruple_zeta": 23.28}, "triple_over_quadruple_in_%": 1.3}, {"distance_Å": 2.4, "r²SCAN_eV": {"double_zeta": 2.623, "triple_zeta": 2.519, "quadruple_zeta": 2.468}, "triple_over_quadruple_in_%": 2.1}], "against_VASP": {"about": "How close VASP's PAW files can come. These are other runs than those above: r²SCAN without spin and with Fermi smearing of 0.3 eV, for the pair and its atoms, so that both codes treat spin and occupations alike. The values are free energies. VASP had its PBE-made files, a cubic box of 11 Å and the stated cutoff. Its error is against PySCF with all electrons, and includes those of its frozen cores, its overlapping spheres, its cutoff and its box, and that of PySCF's basis. The box's reached 3.5% in tests with Cs, at 3 eV. VASP's error is given as a percentage only where the all-electron repulsion is over 3 eV. A null is a run that didn't converge or finish, as VASP's may not where its spheres overlap far.", "values": [{"distance_Å": 1.1, "all_electrons_eV": 240.0, "VASP_eV": {"Cs_sv and La_s at 400 eV": 202.4, "Cs_sv and La at 400 eV": 254.2, "Cs_sv_GW and La_GW at 900 eV": 240.9}, "error_in_%": {"Cs_sv and La_s at 400 eV": -15.7, "Cs_sv and La at 400 eV": 5.9, "Cs_sv_GW and La_GW at 900 eV": 0.3}}, {"distance_Å": 1.2, "all_electrons_eV": 171.1, "VASP_eV": {"Cs_sv and La_s at 400 eV": 153.0, "Cs_sv and La at 400 eV": 185.1, "Cs_sv_GW and La_GW at 900 eV": 177.7}, "error_in_%": {"Cs_sv and La_s at 400 eV": -10.6, "Cs_sv and La at 400 eV": 8.2, "Cs_sv_GW and La_GW at 900 eV": 3.8}}, {"distance_Å": 1.3, "all_electrons_eV": 123.7, "VASP_eV": {"Cs_sv and La_s at 400 eV": 116.3, "Cs_sv and La at 400 eV": 134.2, "Cs_sv_GW and La_GW at 900 eV": 129.6}, "error_in_%": {"Cs_sv and La_s at 400 eV": -6.0, "Cs_sv and La at 400 eV": 8.5, "Cs_sv_GW and La_GW at 900 eV": 4.8}}, {"distance_Å": 1.4, "all_electrons_eV": 90.03, "VASP_eV": {"Cs_sv and La_s at 400 eV": 88.94, "Cs_sv and La at 400 eV": 97.36, "Cs_sv_GW and La_GW at 900 eV": 94.49}, "error_in_%": {"Cs_sv and La_s at 400 eV": -1.2, "Cs_sv and La at 400 eV": 8.1, "Cs_sv_GW and La_GW at 900 eV": 5.0}}, {"distance_Å": 1.5, "all_electrons_eV": 65.26, "VASP_eV": {"Cs_sv and La_s at 400 eV": 68.08, "Cs_sv and La at 400 eV": 70.22, "Cs_sv_GW and La_GW at 900 eV": 68.8}, "error_in_%": {"Cs_sv and La_s at 400 eV": 4.3, "Cs_sv and La at 400 eV": 7.6, "Cs_sv_GW and La_GW at 900 eV": 5.4}}, {"distance_Å": 1.6, "all_electrons_eV": 46.59, "VASP_eV": {"Cs_sv and La_s at 400 eV": 51.2, "Cs_sv and La at 400 eV": 50.04, "Cs_sv_GW and La_GW at 900 eV": 49.24}, "error_in_%": {"Cs_sv and La_s at 400 eV": 9.9, "Cs_sv and La at 400 eV": 7.4, "Cs_sv_GW and La_GW at 900 eV": 5.7}}, {"distance_Å": 1.8, "all_electrons_eV": 23.59, "VASP_eV": {"Cs_sv and La_s at 400 eV": 27.33, "Cs_sv and La at 400 eV": 25.24, "Cs_sv_GW and La_GW at 900 eV": 24.47}, "error_in_%": {"Cs_sv and La_s at 400 eV": 15.8, "Cs_sv and La at 400 eV": 7.0, "Cs_sv_GW and La_GW at 900 eV": 3.7}}, {"distance_Å": 2.0, "all_electrons_eV": 11.94, "VASP_eV": {"Cs_sv and La_s at 400 eV": 13.8, "Cs_sv and La at 400 eV": 12.71, "Cs_sv_GW and La_GW at 900 eV": 12.09}, "error_in_%": {"Cs_sv and La_s at 400 eV": 15.6, "Cs_sv and La at 400 eV": 6.4, "Cs_sv_GW and La_GW at 900 eV": 1.3}}, {"distance_Å": 2.2, "all_electrons_eV": 5.924, "VASP_eV": {"Cs_sv and La_s at 400 eV": 6.758, "Cs_sv and La at 400 eV": 6.312, "Cs_sv_GW and La_GW at 900 eV": 5.989}, "error_in_%": {"Cs_sv and La_s at 400 eV": 14.1, "Cs_sv and La at 400 eV": 6.6, "Cs_sv_GW and La_GW at 900 eV": 1.1}}, {"distance_Å": 2.4, "all_electrons_eV": 2.816, "VASP_eV": {"Cs_sv and La_s at 400 eV": 3.224, "Cs_sv and La at 400 eV": 3.046, "Cs_sv_GW and La_GW at 900 eV": 2.888}}]}, "notes_on_the_results": {"doubts": ["At 2.8 Å a coupled-cluster amplitude is over 0.25, so one determinant describes the pair poorly, and MP2 and CCSD(T) are less sure there."]}, "run_times": ["a free atom's levels in PySCF, in r²SCAN and then Hartree–Fock, to choose its frozen core, 2 runs (1 atoms): 6 to 38 s each on 16 vCPUs (AMD EPYC).", "all-electron runs of a free atom in PySCF: a search of its configurations in r²SCAN, and then LDA, PBE0, ωB97M-V, Hartree–Fock, MP2 and CCSD(T), 2 runs (1 atoms): 43 to 1,109 s each on 16 vCPUs (AMD EPYC, Intel Xeon).", "all-electron runs of the pair at each distance in PySCF: a search of its configurations in r²SCAN, and then LDA, PBE0, ωB97M-V, Hartree–Fock, MP2 and CCSD(T) (2 atoms): 11,960 s on 32 vCPUs (AMD EPYC).", "a search of the pair's configurations, in all-electron Hartree–Fock in PySCF (2 atoms): 10,365 s on 32 vCPUs (AMD EPYC).", "all-electron runs of a free atom in PySCF, from each high-spin filling of its s and d orbitals: r²SCAN, LDA, PBE0, ωB97M-V, Hartree–Fock, MP2 and CCSD(T) (1 atoms): 570 s on 16 vCPUs (AMD EPYC).", "all-electron r²SCAN single points without spin in PySCF, of the pair and its atoms (2 atoms): 373 s on 16 vCPUs (AMD EPYC)."]}